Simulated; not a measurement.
{"formula": "CrWO4", "space_group": "Cmmm", "property": "refractive index and optical absorption", "method": {"name": "r²SCAN+U by independent particles, moved to HSE06's gap, without excitons, local fields, phonons or spin–orbit coupling", "program": "dft", "known_error": "We have no test on magnets, and in our tests on 54 other crystals with direct gaps over 1.2 eV, it missed the refractive index measured below the gap by 3% on average."}, "notes": ["In a magnet one shift for all transitions is crude, and those within an ion's own shell, which colour many such crystals, are missing. If p, d or f levels of W form a band edge, spin–orbit coupling mixes them, which can brighten a weak or forbidden transition, though not one that parity forbids, and can shrink the spread between polarisations.", "Spin–orbit coupling, which is left out, may change the gap and this spectrum.", "The onsets share the error of HSE06's gap. In our tests on 44 magnetic insulators of 3d metals, HSE06 missed the measured gap, mostly an edge of absorption, by 0.7 eV on average, and was usually too wide.", "The remaining notes are on the crystal's structure and ground state.", "The gap in r²SCAN+U may be too narrow, but a U on Mo or W can also open a gap in a crystal that is really a metal.", "The magnetic orders were compared without spin–orbit coupling, which is strong on W, and can change which is lowest.", "r²SCAN+U can choose the wrong magnetic order, or give one to a crystal that really has none."], "caution": "Some of these results are doubtful; see the notes after them.", "structure": {"cell": {"a": 6.372, "b": 6.498, "c": 3.097}, "sites": [["Cr", "2a", 0, 0, 0], ["W", "2c", 0.5, 0, 0.5], ["O", "4h", 0.2002, 0, 0.5], ["O", "4i", 0, 0.3037, 0]], "relaxed_in": "r²SCAN+U (U = 1 eV on Cr and 3 eV on W)", "starting_structure": "a calculated one from the Materials Project"}, "values": {"refractive_index_at_long_wavelengths": 2.55, "electronic_permittivity": 6.48, "refractive_index_at_589_nm": 2.83, "refractive_index_at_589_nm_by_polarisation": {"along a": 2.95, "along b": 2.74, "along c": 2.81}, "birefringence_at_long_wavelengths": 0.23, "birefringence_at_589_nm": 0.207, "abbe_number": null, "onset_of_direct_absorption_at_1_per_μm_eV": 1.9, "onset_above_band_gap_eV": 1.28, "onset_of_direct_absorption_at_10_per_μm_eV": 2.72, "direct_absorption_at_589_nm_per_μm": 2.1, "efficiency_of_an_ideal_solar_cell_0.5_μm_thick_by_direct_absorption_percent": 6.6}, "ground_state": {"method": "r²SCAN+U", "program": "dft", "energy_above_hull_meV_per_atom": 12, "magnetic_order": "ferrimagnetic"}, "notes_on_the_results": {"notes": ["Every transition is moved down by 0.31 eV, which makes the least direct gap 0.97 eV, as in HSE06. The band gap in HSE06 is 0.62 eV, and without phonons nothing is absorbed between the two.", "The transition across r²SCAN+U's least direct gap is forbidden or nearly so: its Kane energy 2|p|²/m is under 0.01 eV. The first transition at that point whose mean Kane energy is 1 eV or more lies 2.20 eV higher.", "Direct absorption that is under 1 per μm, but can still matter in a thick piece, begins at the least direct gap of 0.97 eV.", "Some polarisation reaches 1 per μm at 1.82 eV, and at 2.20 eV all of them do, a spread of 0.38 eV. By axis, it is first reached at 2.20 eV along a, 1.86 eV along b and 1.82 eV along c.", "Up to 8 eV, the mean ε₂, smoothed by 0.1 eV, has a peak of 7.2 at 4.5 eV.", "Light of 589 nm lies above the direct gap, so the index there is the real part of a complex one, which we haven't tested and which can change fast with the wavelength. The mean index rises by 0.2188 from 656 to 486 nm, for an Abbe number of 8.4, which doesn't count, since the crystal absorbs at or near those wavelengths.", "Sunlight (AM1.5G) offers 61.5 mA/cm² above the band gap of 0.62 eV, of which a film 500 nm thick on a mirror, with no reflection at its front, absorbs 22.0 by direct transitions. With only the radiative loss of a perfect absorber with that gap, a film's efficiency would be 6.6%. With so indirect a gap a real film also absorbs with a phonon's help, as silicon does, and could be far more efficient.", "HSE06's run for the gap ends with other moments than the ground state's: the net moment per formula unit goes from 2.50 to 3.50 μB.", "HSE06 can hold up moments and open a false gap in a compound of a 4d or 5d metal that is really a metal, as many ruthenates and molybdates are.", "The remaining notes are on the crystal's structure and ground state.", "The crystal's relaxation began in space group Fmmm with 24 atoms in the primitive cell, and ended within 0.03 Å of the higher symmetry of space group Cmmm.", "The crystal lies 12 meV per atom above another structure of this formula, one from the Materials Project in space group Cmmm too, with much the same sites.", "Against the structure on which the magnetic orders were first compared, the lowest one's relaxation shifts atoms by up to 0.10 Å.", "A U works against bonds between atoms of Mo or W, and favours moments in their place. In this crystal, atoms of Mo or W have moments, and their polyhedra share edges or faces. Not all such neighbours really bond. But if these do, their moments, their couplings and the gap may be false, and a form with shorter bonds may be more stable. An oxide may also seem much more stable than it is: of 36 with such moments, the U lowered the energy above the hull in 28, and by over 100 meV per atom in 11."]}, "run_times": {"this_property": ["HSE06 single point with band energies, 2 runs (24 atoms, 45 k-points, bands at 7 k-points, spin-polarised): 77 to 78 s each on 16 vCPUs (AMD EPYC).", "PBEsol+U single point, 2 runs (24 atoms, 3×3×3 k-mesh, spin-polarised): 14 to 15 s each on 4 vCPUs (AMD EPYC).", "PBEsol+U search for the lowest filling of the orbitals (24 atoms, 3×3×3 k-mesh, spin-polarised, light settings): 1.9 min on 4 vCPUs (AMD EPYC).", "r²SCAN+U single point with independent-particle optics (24 atoms, 160 k-points, 80-point k-mesh for the optics, 210 bands, k·p interpolation between the k-points, spin-polarised): 84 s on 16 vCPUs (AMD EPYC).", "r²SCAN+U single point with independent-particle optics (24 atoms, 160 k-points, 1 k-point for the optics, 70 empty bands, spin-polarised): 45 s on 16 vCPUs (AMD EPYC).", "Together these used 85 vCPU-minutes."]}}